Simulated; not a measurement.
{"material": "Pm-3m NdZn(100) on Fm-3m TiN(100)", "family": "joints between two conductors", "design": {"substrate": "TiN", "film": "NdZn", "fit": 1}, "method": "One abrupt interface between two stoichiometric slabs in vacuum, at 0 K, with the film strained to the substrate. Indices are on the axes of each space group's standard setting. Each crystal was relaxed beforehand in r²SCAN+rVV10 in VASP. The learned potential PET-MAD ranked its faces and endings, and with D3 chose the arrangement, and but for magnetic metals and some other magnets set the film's thinning and inner displacements and each slab's far face, which DFT holds as they are. r²SCAN+rVV10 in our DFT code (PAW, 480 eV, dipole correction) relaxed up to 6 Å on each side of the interface, and the same atoms of each slab alone, for up to three pairs of endings. The values are those of the pair with the highest work of separation less the cost of its two cuts, which is the potential's less what the bare slabs gain in DFT.", "check_against_measurements": {"summary": "The works were compared with published values for 30 pairs. The 6 pairs of solid elements, whose values rest on estimated surface energies, were 0.27 J/m² off (root mean square), but the 24 of a metal on a carbide, nitride or boride, mostly measured as liquid drops and then raised by 28% (the median by which the solid metals' calculated surface energies exceed their liquids' measured surface tensions), were 1.3 J/m² too high on average, and their differences hardly beat predicting none (1.15 against 1.26 J/m²). The work functions of 41 faces, nearly all of elements, were 0.31 eV off, and 0.11 eV too low on average. Works between other compounds, and the distance, are unchecked. About a fifth of the library was added after this comparison: most of its magnets, ordered alloys and semimetals, every crystal of over 24 atoms, and those with Pr, Nd or a noble gas.", "properties": {"work of separation": {"bar": "missed, with an error in a change of 1.18 J/m², against a bar of 0.45 and 1.44 for predicting no change", "least_change_taken_as_resolved": "1.45 J/m²"}, "contact potential": {"bar": "missed, with an error in a change of 0.41 eV, against a bar of 0.30 and 0.82 for predicting no change", "least_change_taken_as_resolved": "0.45 eV"}}}, "warnings": ["The 4f electrons of Nd are held in the core, as for a trivalent atom, by pslibrary's PAW files with an added f projector that was set by agreement with VASP.", "Nothing tests how far the two crystals would react in time, or whether this interface could be grown. Other faces, endings or oxygen contents can give very different values."], "substrate": {"formula": "TiN", "space_group": "Fm-3m", "lattice_lengths_A": [4.233, 4.233, 4.233], "face": "(100)", "cells_in_the_ending": 1, "outer_planes_before_relaxing": "TiN, TiN at 2.1 Å", "on_the_relaxed_bare_face": "each element's outermost atom lies at a depth of 0.0 Å for N and 0.2 Å for Ti", "bare_work_function_eV": 2.81}, "film": {"formula": "NdZn", "space_group": "Pm-3m", "lattice_lengths_A": [3.652, 3.652, 3.652], "face": "(100)", "cells_in_the_ending": 1, "outer_planes_before_relaxing": "Nd, Zn at 1.8 Å", "on_the_relaxed_bare_face": "each element's outermost atom lies at a depth of 0.0 Å for Nd and 1.5 Å for Zn", "note": "The lattice lengths are the unstrained crystal's, and the bare levels the strained film's.", "bare_work_function_eV": 2.89}, "fit": "5 cells of NdZn(100) on 8 of TiN(100), with [02-1] along [001], in 71.7 Å² and 136 atoms; the film is strained by +3.7% and +3.7% in the plane and −5.9% along its normal", "values": {"work_of_separation_J_per_m2": 1.6, "shortest_distance_across_A": 2.52, "contact_potential_eV": 0.08}, "standard_errors": {"work_of_separation_J_per_m2": 0.06, "contact_potential_eV": 0.68, "shortest_distance_across_A": 0.24}, "definitions": {"work_of_separation_J_per_m2": "The energy to part the interface into two relaxed slabs, with the film still strained.", "shortest_distance_across_A": "The shortest distance between an atom of the substrate and one of the film.", "contact_potential_eV": "The film's work function less the substrate's, on the bare faces that join.", "standard_errors": "Rough allowances for tied endings, a field in a slab, charge in r²SCAN's bands or a semimetal's gap on the k-mesh. They aren't statistical, and leave out the method's own error."}, "search": ["the learned potential PET-MAD, with D3's dispersion, relaxed 32 placings of 2 pairs of endings, and has a work of separation of 1.52 J/m² for this one", "TiN ends, before relaxing and in one cell of its face, in TiN, TiN at 2.1 Å", "NdZn ends, before relaxing and in one cell of its face, in Nd, Zn at 1.8 Å", "the potential has no spin, and was given La in place of Nd"], "other_endings": ["in the same DFT with NdZn ending in Zn, Nd at 1.8 Å, which ranks 0.10 J/m² behind: contact potential +1.45 eV and work of separation 1.48 J/m², with a bare work function of 4.26 eV for NdZn and Zn–N nearest across (its joined cell's furthest atom, of Nd, moved 1.12 Å)", "another pair of endings ties with the first, in this ranking or in the potential's alone, so its values could have come first"], "bonding": "shortest distance across 2.52 Å (Nd–N, the film's atom first); contacts within 1.17 times their covalent radii and 0.7 Å of both atoms' shortest: Nd–N 7.0 per nm² at 2.52–3.16 Å, Nd–Ti 8.4 per nm² at 2.85–3.23 Å", "structure": {"cell_A": [[5.986, 5.986, 0.0], [-5.986, 5.986, 0.0], [0.0, 0.0, 40.32]], "symbols": "Ti N Ti N Ti N Ti N Ti N Ti N Ti N Ti N Ti N Ti N Ti N Ti N Ti N Ti N Ti N Ti N Ti N Ti N Ti N Ti N Ti N Ti N Ti N Ti N Ti N Ti N Ti N Ti N Ti N Ti N Ti N Ti N Ti N Ti N Ti N Ti N Ti N Ti N Ti N Ti N Ti N Ti N Ti N Ti N Ti N Ti N Ti N Ti N Zn Nd Zn Nd Zn Nd Zn Nd Zn Nd Zn Nd Zn Nd Zn Nd Zn Nd Zn Nd Zn Nd Zn Nd Zn Nd Zn Nd Zn Nd Zn Nd Zn Nd Zn Nd Zn Nd Zn Nd", "substrate_atoms": 96, "positions_from_the_learned_potential_A": [[-1.5, 4.49, 7.53], [-2.99, 2.99, 7.35], [2.99, 8.98, 9.53], [-1.5, 4.49, 9.51], [-1.5, 4.49, 11.61], [2.99, 8.98, 11.64], [-2.99, 3.0, 13.78], [-1.5, 4.49, 13.75], [-1.5, 4.47, 15.9], [2.99, 8.98, 15.92], [2.98, 8.98, 18.0], [-1.46, 4.5, 18.08], [-1.5, 7.48, 7.53], [-2.99, 5.99, 7.35], [-3.0, 5.98, 9.53], [-1.5, 7.48, 9.51], [-1.5, 7.48, 11.61], [-2.99, 5.98, 11.64], [-2.99, 5.98, 13.76], [-1.49, 7.48, 13.71], [-1.48, 7.48, 15.81], [-2.98, 5.98, 15.86], [-2.95, 6.06, 17.87], [-1.49, 7.52, 18.04], [-4.49, 7.48, 7.53], [-5.98, 5.99, 7.35], [5.98, 5.98, 9.53], [-4.49, 7.48, 9.51], [1.49, 1.5, 11.61], [-0.0, 11.97, 11.64], [0.0, 0.0, 13.76], [-4.49, 7.48, 13.72], [-4.49, 7.47, 15.82], [0.0, 0.0, 15.83], [5.98, 5.99, 17.82], [-4.45, 7.49, 18.07], [1.5, 4.49, 7.53], [0.0, 2.99, 7.35], [-0.0, 2.99, 9.53], [1.5, 4.49, 9.51], [1.49, 4.49, 11.61], [-0.0, 2.99, 11.64], [-0.01, 2.99, 13.76], [1.49, 4.49, 13.72], [1.48, 4.49, 15.82], [-0.0, 2.98, 15.86], [0.06, 2.95, 17.87], [1.5, 4.45, 18.07], [1.5, 7.48, 7.53], [0.0, 5.99, 7.35], [-0.0, 5.98, 9.53], [1.5, 7.48, 9.51], [1.49, 7.48, 11.61], [-0.0, 5.98, 11.64], [-0.0, 5.99, 13.76], [1.5, 7.48, 13.74], [1.5, 7.5, 15.9], [0.0, 5.98, 15.83], [-0.0, 5.99, 17.82], [1.45, 7.48, 18.08], [1.5, 10.47, 7.53], [0.0, 8.98, 7.35], [-0.0, 8.98, 9.53], [1.5, 10.47, 9.51], [1.49, 10.47, 11.61], [-0.0, 8.98, 11.64], [0.0, 8.98, 13.76], [-4.48, 4.49, 13.74], [-4.47, 4.49, 15.9], [0.0, 9.0, 15.86], [-0.07, 9.03, 17.87], [-4.5, 4.53, 18.08], [-1.5, 10.47, 7.53], [-2.99, 8.98, 7.35], [2.99, 2.99, 9.53], [-1.5, 10.47, 9.51], [4.49, 4.49, 11.61], [-2.99, 8.98, 11.64], [2.99, 3.0, 13.72], [4.49, 4.49, 13.71], [4.49, 4.51, 15.81], [-2.99, 8.98, 15.74], [-2.98, 8.98, 17.67], [4.45, 4.5, 18.04], [4.49, 7.48, 7.53], [2.99, 5.99, 7.35], [2.99, 5.98, 9.53], [4.49, 7.48, 9.51], [4.49, 7.48, 11.61], [2.99, 5.98, 11.64], [2.99, 5.99, 13.76], [4.49, 7.48, 13.74], [4.47, 7.49, 15.9], [2.98, 5.99, 15.86], [2.94, 5.93, 17.87], [4.49, 7.44, 18.08], [-0.63, 10.18, 32.97], [4.16, 6.59, 31.36], [-0.63, 10.19, 29.52], [4.16, 6.6, 27.68], [-0.63, 10.19, 25.96], [4.19, 6.6, 24.11], [-0.89, 9.98, 22.28], [4.53, 6.85, 20.62], [2.97, 8.99, 32.97], [-4.22, 5.39, 31.36], [2.97, 8.99, 29.52], [-4.22, 5.4, 27.68], [2.96, 8.99, 25.96], [-4.26, 5.37, 24.07], [2.96, 8.95, 22.27], [-4.53, 5.12, 20.62], [-1.82, 6.59, 32.97], [2.96, 3.0, 31.36], [-1.82, 6.6, 29.52], [2.96, 3.01, 27.68], [-1.83, 6.6, 25.96], [2.96, 3.0, 24.36], [-2.02, 6.87, 22.3], [2.8, 3.05, 20.45], [1.77, 5.39, 32.97], [0.57, 7.79, 31.36], [1.77, 5.4, 29.52], [0.57, 7.8, 27.68], [1.77, 5.4, 25.96], [0.56, 7.76, 24.09], [1.96, 5.21, 22.35], [0.83, 7.44, 20.62], [0.57, 1.8, 32.97], [-0.63, 4.2, 31.36], [0.57, 1.81, 29.52], [-0.63, 4.2, 27.68], [0.57, 1.81, 25.96], [-0.62, 4.25, 24.05], [0.78, 1.94, 22.38], [-0.94, 4.52, 20.62]], "relaxed_positions_A": [[-1.5, 4.49, 7.53], [-2.99, 2.99, 7.35], [2.99, 8.98, 9.53], [-1.5, 4.49, 9.51], [-1.5, 4.49, 11.61], [2.99, 8.98, 11.64], [-3.0, 2.99, 13.78], [-1.5, 4.48, 13.73], [-1.51, 4.46, 15.87], [2.99, 8.98, 15.92], [2.98, 8.98, 17.95], [-1.47, 4.48, 18.09], [-1.5, 7.48, 7.53], [-2.99, 5.99, 7.35], [-3.0, 5.98, 9.53], [-1.5, 7.48, 9.51], [-1.5, 7.48, 11.61], [-2.99, 5.98, 11.64], [-2.99, 6.01, 13.77], [-1.5, 7.48, 13.7], [-1.45, 7.46, 15.79], [-2.98, 5.99, 15.87], [-2.92, 6.08, 17.88], [-1.48, 7.52, 18.01], [-4.49, 7.48, 7.53], [-5.98, 5.99, 7.35], [5.98, 5.98, 9.53], [-4.49, 7.48, 9.51], [1.49, 1.5, 11.61], [-0.0, 11.97, 11.64], [-0.0, -0.0, 13.76], [-4.49, 7.48, 13.7], [-4.51, 7.44, 15.8], [-0.0, 0.0, 15.86], [5.98, 5.98, 17.85], [-4.44, 7.48, 18.04], [1.5, 4.49, 7.53], [0.0, 2.99, 7.35], [-0.0, 2.99, 9.53], [1.5, 4.49, 9.51], [1.49, 4.49, 11.61], [-0.0, 2.99, 11.64], [0.02, 2.99, 13.77], [1.49, 4.49, 13.7], [1.45, 4.5, 15.8], [0.0, 2.98, 15.87], [0.09, 2.92, 17.88], [1.5, 4.44, 18.03], [1.5, 7.48, 7.53], [0.0, 5.99, 7.35], [-0.0, 5.98, 9.53], [1.5, 7.48, 9.51], [1.49, 7.48, 11.61], [-0.0, 5.98, 11.64], [-0.0, 5.99, 13.76], [1.5, 7.49, 13.73], [1.51, 7.51, 15.86], [0.0, 5.98, 15.86], [0.0, 5.98, 17.85], [1.46, 7.48, 18.08], [1.5, 10.47, 7.53], [0.0, 8.98, 7.35], [-0.0, 8.98, 9.53], [1.5, 10.47, 9.51], [1.49, 10.47, 11.61], [-0.0, 8.98, 11.64], [-0.02, 8.98, 13.77], [-4.48, 4.49, 13.73], [-4.46, 4.48, 15.87], [-0.0, 8.99, 15.86], [-0.09, 9.05, 17.87], [-4.49, 4.52, 18.09], [-1.5, 10.47, 7.53], [-2.99, 8.98, 7.35], [2.99, 2.99, 9.53], [-1.5, 10.47, 9.51], [4.49, 4.49, 11.61], [-2.99, 8.98, 11.64], [2.99, 2.99, 13.73], [4.49, 4.49, 13.7], [4.51, 4.54, 15.79], [-2.99, 8.98, 15.78], [-2.98, 8.98, 17.71], [4.44, 4.5, 18.01], [4.49, 7.48, 7.53], [2.99, 5.99, 7.35], [2.99, 5.98, 9.53], [4.49, 7.48, 9.51], [4.49, 7.48, 11.61], [2.99, 5.98, 11.64], [2.99, 5.97, 13.77], [4.48, 7.48, 13.73], [4.46, 7.5, 15.87], [2.98, 5.98, 15.87], [2.93, 5.9, 17.87], [4.48, 7.45, 18.09], [-0.66, 10.18, 32.8], [4.12, 6.59, 31.19], [-0.66, 10.19, 29.35], [4.12, 6.6, 27.51], [-0.67, 10.19, 25.8], [4.14, 6.56, 24.02], [-0.78, 10.07, 22.23], [4.39, 6.88, 20.55], [2.93, 8.99, 32.8], [-4.26, 5.39, 31.19], [2.93, 8.99, 29.35], [-4.26, 5.4, 27.51], [2.93, 8.99, 25.8], [-4.26, 5.42, 24.01], [2.93, 8.97, 22.38], [-4.45, 5.11, 20.55], [-1.86, 6.59, 32.8], [2.93, 3.0, 31.19], [-1.86, 6.6, 29.35], [2.93, 3.01, 27.51], [-1.86, 6.6, 25.8], [2.92, 3.01, 24.1], [-1.95, 6.74, 22.26], [2.79, 3.04, 20.55], [1.73, 5.39, 32.8], [0.53, 7.79, 31.19], [1.73, 5.4, 29.35], [0.53, 7.8, 27.51], [1.73, 5.4, 25.8], [0.5, 7.8, 24.03], [1.8, 5.33, 22.32], [0.82, 7.56, 20.54], [0.53, 1.8, 32.8], [-0.66, 4.2, 31.19], [0.54, 1.81, 29.35], [-0.67, 4.2, 27.51], [0.53, 1.81, 25.8], [-0.65, 4.23, 24.02], [0.62, 1.88, 22.34], [-0.96, 4.43, 20.55]], "largest_force_eV_per_A": 0.055}, "run_times": ["structure search with the learned potential PET-MAD and D3 (136 atoms): 193 s on 16 vCPUs (AMD EPYC).", "r²SCAN+rVV10 relaxation of a slab in our DFT code, 2 runs (40 to 136 atoms): 285 to 3,611 s each on 16 vCPUs (AMD EPYC).", "r²SCAN+rVV10 single point of a slab in our DFT code, 3 runs (40 to 136 atoms): 67 to 1,000 s each on 16 vCPUs (AMD EPYC).", "r²SCAN+rVV10 relaxation of a slab in our DFT code, 2 runs (96 to 136 atoms): 82 to 340 s each on 16 vCPUs (AMD EPYC).", "r²SCAN+rVV10 single point of a slab in our DFT code, 2 runs (96 to 136 atoms): 68 to 236 s each on 16 vCPUs (AMD EPYC).", "r²SCAN+rVV10 relaxation of a slab in our DFT code (40 atoms): 152 s on 16 vCPUs (AMD EPYC)."]}